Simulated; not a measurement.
{"material": "amorphous Ti₀.₉B₀.₁O₁.₁₉N₀.₅₁ on GaN", "family": "amorphous insulators on GaN and silicon carbide", "design": {"channel": "GaN", "host": "Ti", "guest": "B", "share": 0.1, "nitrogen": 0.3}, "what": "one cell of amorphous Ti₀.₉B₀.₁O₁.₁₉N₀.₅₁", "formula": "Ti36B4N20O48", "method": "Quenched from the melt with the learned potential PET-MAD, which also gave the vibrations, and relaxed with its cell in r²SCAN (our DFT code). The gap with vibrations is from one snapshot, so its difference from the gap at rest is noisy. A gap is at Γ. It passes over one filled level for every 20 anions, and up to as many empty ones that are spread over fewer than ten atoms. Our DFT code is version 0.2.0, and VASP is version 6.6.1, in our patched build r10. PET-MAD gives forces in two ways, as the gradient of its energy and by a quicker direct prediction, which needn't agree with it. This cell was quenched with the gradient, and the glasses in the method's own check against measurements with the direct forces. The optical permittivity is from r²SCAN in VASP.", "check_against_measurements": {"summary": "Barriers for holes were compared with 18 photoemission values from three groups, mostly of simple oxides on GaN. A change of insulator within one group's values was 0.63 eV off, against 1.03 eV for predicting no change, but among the metal oxides alone it was hardly better than predicting no change. Barriers for electrons failed the same check (1.6 eV off, no better than no change), and oxynitrides, the interface's own dipole and the other properties are unchecked.", "properties": {"barrier for holes": {"bar": "missed, with an error in a change of 0.63 eV, where 0.5 was allowed and predicting no change gives 1.03", "least_change_taken_as_resolved": "0.65 eV"}}, "failed": {"barrier for electrons": "an error in a change of 1.63 eV, against a bar of 0.50 and 1.60 for predicting no change"}}, "known_limit": "Against 12 measured cases on GaN and SiC, ten of this method's conduction edges were within about 0.8 eV, as often high as low. MgO's was about 3 eV too low, and that of an oxide of Al and Ti 1.5 eV too high. So a change in the barrier for electrons between insulators was no better than predicting none.", "caveats": ["By our own rule, a cell is partly crystallised if its cations' strongest Bragg peak is over half a perfect crystal's. Glassy ones have 0.15 to 0.4 of it, and some lie between.", "The hybrid's gaps of these glasses can miss those of real films by about 2 eV either way. Silica's is 9.9 eV against a measured 8.9 (Afanas'ev and Stesmans, 2000), and MgO's barriers on GaN are 2.3 eV for holes and 0.1 for electrons, against a measured 1.2 and 2.8 (Supardan and colleagues, 2019)."], "quench_ps": 14.1, "partly_crystallised": false, "density_g_cm3": 3.487, "optical_permittivity_zz": 6.217, "gap_ev": {"r2scan": 2.409, "hse06": 3.346, "dielectric_dependent_pbe0": 3.376, "dielectric_dependent_pbe0_with_vibrations": 3.292}, "cations": {"B": {"anions_around": 3.0, "median_bond_angstrom": 1.406}, "Ti": {"anions_around": 5.306, "median_bond_angstrom": 1.947}}, "largest_force_left_ev_angstrom": 0.054, "structure_from_learned_potential": {"lattice_angstrom": [[11.047, 0.0, 0.0], [0.0, 11.047, 0.0], [0.0, 0.0, 11.047]], "sites_fractional": [["Ti", 0.076, 0.5861, 0.3339], ["B", 0.0839, 0.1095, 0.5013], ["Ti", 0.7267, 0.4342, 0.8281], ["N", 0.2752, 0.8235, 0.543], ["Ti", 0.33, 0.9799, 0.5036], ["O", 0.7781, 0.8024, 0.1005], ["Ti", 0.6994, 0.6329, 0.0823], ["Ti", 0.1689, 0.0878, 0.7428], ["N", 0.3921, 0.1747, 0.4557], ["O", 0.1771, 0.0323, 0.4746], ["O", 0.9738, 0.9201, 0.1078], ["Ti", 0.3698, 0.5767, 0.2698], ["O", 0.9743, 0.712, 0.2677], ["O", 0.3047, 0.5907, 0.6149], ["O", 0.4365, 0.7225, 0.7502], ["O", 0.1065, 0.0127, 0.9059], ["Ti", 0.1145, 0.334, 0.6865], ["O", 0.0846, 0.485, 0.2082], ["B", 0.2549, 0.5093, 0.5359], ["Ti", 0.8539, 0.4299, 0.5331], ["B", 0.5002, 0.2884, 0.8713], ["Ti", 0.0284, 0.0269, 0.2388], ["O", 0.6313, 0.0697, 0.4025], ["N", 0.0956, 0.6934, 0.7366], ["Ti", 0.5832, 0.4775, 0.6036], ["N", 0.6803, 0.4882, 0.9921], ["N", 0.8028, 0.0062, 0.5467], ["Ti", 0.4255, 0.7424, 0.5877], ["Ti", 0.4115, 0.3398, 0.1368], ["O", 0.4355, 0.5328, 0.1287], ["N", 0.254, 0.3468, 0.0745], ["O", 0.9027, 0.812, 0.8328], ["N", 0.8379, 0.0433, 0.252], ["O", 0.5643, 0.5028, 0.7796], ["O", 0.8712, 0.5902, 0.0752], ["Ti", 0.7531, 0.1506, 0.9018], ["O", 0.8054, 0.2865, 0.4224], ["Ti", 0.622, 0.6396, 0.3848], ["O", 0.6149, 0.2517, 0.851], ["Ti", 0.437, 0.2063, 0.629], ["Ti", 0.8369, 0.9314, 0.6999], ["O", 0.7448, 0.7431, 0.403], ["N", 0.4601, 0.3588, 0.9721], ["O", 0.1713, 0.2831, 0.329], ["N", 0.0774, 0.722, 0.0058], ["Ti", 0.2802, 0.3725, 0.9039], ["Ti", 0.6328, 0.9972, 0.5594], ["O", 0.8231, 0.3164, 0.9038], ["N", 0.3206, 0.5661, 0.9301], ["O", 0.7257, 0.3952, 0.6565], ["O", 0.677, 0.8869, 0.719], ["Ti", 0.71, 0.379, 0.3024], ["O", 0.6647, 0.5562, 0.2348], ["O", 0.2419, 0.6813, 0.2203], ["O", 0.3234, 0.0732, 0.6641], ["N", 0.229, 0.3845, 0.5641], ["O", 0.5941, 0.2783, 0.2765], ["O", 0.4043, 0.2742, 0.7897], ["N", 0.0891, 0.1717, 0.6158], ["O", 0.1551, 0.9192, 0.2639], ["O", 0.3935, 0.408, 0.3084], ["Ti", 0.089, 0.8405, 0.8722], ["O", 0.9675, 0.3914, 0.6399], ["O", 0.0817, 0.9363, 0.7012], ["Ti", 0.1198, 0.3241, 0.1709], ["Ti", 0.5564, 0.8186, 0.8439], ["Ti", 0.5072, 0.5448, 0.9437], ["N", 0.3284, 0.8529, 0.0797], ["O", 0.1881, 0.4639, 0.7862], ["O", 0.3967, 0.9678, 0.3344], ["O", 0.8291, 0.0766, 0.7803], ["O", 0.8187, 0.3572, 0.1773], ["O", 0.4957, 0.895, 0.5488], ["Ti", 0.8922, 0.6881, 0.4667], ["Ti", 0.9215, 0.6711, 0.742], ["Ti", 0.3006, 0.8531, 0.2404], ["Ti", 0.1126, 0.8035, 0.5997], ["O", 0.575, 0.1282, 0.6413], ["N", 0.2573, 0.7971, 0.8813], ["O", 0.9953, 0.1085, 0.4118], ["O", 0.6837, 0.0388, 0.0019], ["N", 0.9408, 0.5243, 0.4141], ["N", 0.4508, 0.9233, 0.8935], ["O", 0.8355, 0.5985, 0.6013], ["O", 0.4113, 0.179, 0.1853], ["N", 0.0928, 0.1453, 0.1422], ["Ti", 0.9439, 0.7454, 0.1141], ["Ti", 0.2969, 0.3211, 0.4183], ["B", 0.3516, 0.8688, 0.9505], ["Ti", 0.8101, 0.9791, 0.1004], ["N", 0.1574, 0.2358, 0.8389], ["O", 0.476, 0.3643, 0.5685], ["O", 0.8908, 0.1136, 0.0033], ["O", 0.8525, 0.546, 0.8296], ["N", 0.575, 0.7002, 0.9752], ["O", 0.013, 0.3374, 0.0289], ["Ti", 0.0499, 0.1606, 0.9802], ["Ti", 0.264, 0.6336, 0.782], ["N", 0.5391, 0.6286, 0.5354], ["O", 0.0664, 0.718, 0.4632], ["Ti", 0.8147, 0.1101, 0.406], ["Ti", 0.2404, 0.6957, 0.0348], ["Ti", 0.8661, 0.422, 0.04], ["Ti", 0.4832, 0.1243, 0.3226], ["O", 0.4678, 0.6981, 0.3174], ["O", 0.9189, 0.7985, 0.6063], ["O", 0.2397, 0.543, 0.414], ["O", 0.682, 0.4805, 0.4456]]}, "structure_after_r2scan": {"lattice_angstrom": [[11.183, -0.121, 0.137], [-0.121, 10.778, 0.169], [0.137, 0.169, 11.127]], "sites_fractional": [["Ti", 0.0845, 0.59, 0.3372], ["B", 0.0802, 0.0947, 0.5054], ["Ti", 0.7207, 0.4308, 0.8316], ["N", 0.2789, 0.8148, 0.5663], ["Ti", 0.3285, 0.973, 0.5093], ["O", 0.7777, 0.7989, 0.1057], ["Ti", 0.6946, 0.6301, 0.0791], ["Ti", 0.1667, 0.0846, 0.7422], ["N", 0.3857, 0.1706, 0.4579], ["O", 0.157, 0.9937, 0.4944], ["O", 0.9707, 0.9194, 0.114], ["Ti", 0.3752, 0.58, 0.2671], ["O", 0.9749, 0.7094, 0.2701], ["O", 0.3209, 0.5851, 0.6163], ["O", 0.4449, 0.7199, 0.7569], ["O", 0.1033, 0.0089, 0.9099], ["Ti", 0.1142, 0.3339, 0.6817], ["O", 0.1004, 0.4929, 0.2087], ["B", 0.2654, 0.5134, 0.5332], ["Ti", 0.858, 0.4258, 0.5366], ["B", 0.4964, 0.2851, 0.8706], ["Ti", 0.0238, 0.0255, 0.2411], ["O", 0.6331, 0.0669, 0.4061], ["N", 0.0936, 0.6964, 0.7333], ["Ti", 0.5911, 0.478, 0.6074], ["N", 0.6699, 0.489, 0.9897], ["N", 0.8009, 0.0116, 0.5509], ["Ti", 0.4367, 0.7371, 0.5956], ["Ti", 0.4058, 0.3418, 0.1309], ["O", 0.4353, 0.5339, 0.1224], ["N", 0.2524, 0.3409, 0.0688], ["O", 0.8983, 0.805, 0.8308], ["N", 0.838, 0.0421, 0.2554], ["O", 0.5663, 0.5037, 0.7784], ["O", 0.8657, 0.5885, 0.0718], ["Ti", 0.7484, 0.1455, 0.9056], ["O", 0.8111, 0.2874, 0.4241], ["Ti", 0.6338, 0.6411, 0.385], ["O", 0.6107, 0.249, 0.8555], ["Ti", 0.4357, 0.2079, 0.6286], ["Ti", 0.8359, 0.9311, 0.7004], ["O", 0.7583, 0.7466, 0.3975], ["N", 0.4541, 0.3588, 0.9667], ["O", 0.1645, 0.2755, 0.3243], ["N", 0.0775, 0.7211, 0.0095], ["Ti", 0.2796, 0.3744, 0.9], ["Ti", 0.6313, 0.0004, 0.5646], ["O", 0.8175, 0.3124, 0.9103], ["N", 0.316, 0.5658, 0.9246], ["O", 0.7276, 0.3937, 0.6608], ["O", 0.6746, 0.8863, 0.7168], ["Ti", 0.7142, 0.3814, 0.3047], ["O", 0.6684, 0.5526, 0.2363], ["O", 0.2543, 0.6919, 0.2156], ["O", 0.3183, 0.069, 0.6635], ["N", 0.2308, 0.3861, 0.5571], ["O", 0.5957, 0.2785, 0.2917], ["O", 0.4034, 0.2694, 0.7897], ["N", 0.0944, 0.1696, 0.6086], ["O", 0.1545, 0.9247, 0.264], ["O", 0.3848, 0.4059, 0.3045], ["Ti", 0.0851, 0.8359, 0.8682], ["O", 0.9673, 0.387, 0.6452], ["O", 0.0689, 0.9403, 0.7102], ["Ti", 0.1169, 0.3282, 0.1672], ["Ti", 0.554, 0.8284, 0.8434], ["Ti", 0.5026, 0.5534, 0.9369], ["N", 0.3191, 0.8688, 0.0662], ["O", 0.1861, 0.4653, 0.7797], ["O", 0.3918, 0.9634, 0.3393], ["O", 0.8244, 0.0747, 0.7833], ["O", 0.8179, 0.3524, 0.1763], ["O", 0.4893, 0.9017, 0.5519], ["Ti", 0.9002, 0.6935, 0.4642], ["Ti", 0.9234, 0.6678, 0.7376], ["Ti", 0.2974, 0.8682, 0.2282], ["Ti", 0.113, 0.8236, 0.5875], ["O", 0.5731, 0.1324, 0.6429], ["N", 0.2537, 0.8009, 0.8743], ["O", 0.9972, 0.0995, 0.4139], ["O", 0.6809, 0.0316, 0.0107], ["N", 0.9538, 0.5219, 0.4196], ["N", 0.4466, 0.935, 0.8811], ["O", 0.841, 0.5966, 0.598], ["O", 0.4179, 0.1797, 0.1902], ["N", 0.084, 0.1478, 0.1394], ["Ti", 0.9424, 0.7414, 0.1174], ["Ti", 0.2862, 0.3129, 0.4134], ["B", 0.3442, 0.8807, 0.9384], ["Ti", 0.8086, 0.9762, 0.1067], ["N", 0.1528, 0.2345, 0.8341], ["O", 0.4809, 0.3661, 0.5692], ["O", 0.8878, 0.1104, 0.0014], ["O", 0.8521, 0.5391, 0.8304], ["N", 0.5733, 0.7068, 0.9747], ["O", 0.0148, 0.346, 0.0268], ["Ti", 0.0475, 0.1569, 0.9774], ["Ti", 0.2566, 0.6348, 0.7747], ["N", 0.5594, 0.6387, 0.5415], ["O", 0.0716, 0.7297, 0.458], ["Ti", 0.8173, 0.1105, 0.4067], ["Ti", 0.239, 0.6989, 0.0306], ["Ti", 0.8671, 0.4189, 0.0359], ["Ti", 0.4864, 0.1273, 0.3284], ["O", 0.4824, 0.6889, 0.3178], ["O", 0.9196, 0.8033, 0.6022], ["O", 0.2488, 0.5592, 0.4159], ["O", 0.6898, 0.4816, 0.4478]]}, "run_times": ["r²SCAN and HSE06 on the channel's crystal in our DFT code (4 atoms): 11 s on 16 vCPUs (Intel Xeon).", "melt and quench of the insulator on the channel with PET-MAD, 10 runs (292 atoms): 612 to 6,033 s each on 16 vCPUs (AMD EPYC, Intel Xeon).", "r²SCAN relaxation of the stack in our DFT code, 10 runs (382 atoms): 418 to 1,935 s each on 16 vCPUs (AMD EPYC, Intel Xeon).", "melt, quench and vibrations of the glass with PET-MAD, on its energy's gradient, 6 runs (108 atoms): 3,358 to 4,838 s each on 4 vCPUs (AMD EPYC).", "r²SCAN relaxation of the glass in our DFT code, 6 runs (108 atoms): 186 to 357 s each on 16 vCPUs (AMD EPYC, Intel Xeon).", "levels of the glass in our DFT code, once with HSE06 and twice with dielectric-dependent PBE0, 6 runs (108 atoms): 272 to 725 s each on 16 vCPUs (AMD EPYC, Intel Xeon)."]}